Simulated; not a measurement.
{"material": "amorphous SiO₂/largely crystalline HfO₂ with an oxide layer of 75% Nb and 25% Dy", "family": "dipole layers between amorphous silica and largely crystalline hafnia", "design": {"dopant": "Dy", "codopant": "Nb", "share": 75}, "added_cations_1e14_per_cm2": {"Dy": 1.81, "Nb": 5.44}, "method": "Learned potentials made this structure. NEP89 quenched the two films, and PET-MAD relaxed them, and then, with every mass set to 25 u, melted the middle of the stack at 5000 K, held it at 3200 K for 4.5 ps, cooled it to 1400 K in 9 ps and then to 100 K, and relaxed it. r²SCAN in our DFT code at 500 eV (PAW, Γ point, dipole correction) then relaxed it for up to 12 steps, towards 0.12 eV/Å. Atoms tagged 0 stayed where the potentials put them, and those tagged 2 moved as one body. The undoped stacks' and crystalline oxides' values were calculated beforehand in our DFT code, with the same PAW files. A threshold shift is the vacuum step of a blank, which is the same stack with a layer of HfO₂, less this stack's. The learned potential is poor for open 4f shells, so it melted Y in place of Dy, and only the DFT relaxation tells the two apart. There Dy is trivalent, with its 4f electrons held in the core, so their levels are left out of the gap.", "check_against_measurements": "This method missed its check: for six elements, differences between mean shifts were 0.32 V off, where 0.25 was allowed and predicting no change gives 0.44. That supports a large change's direction, and not its size. The other quantities are unchecked. Measured with Dy alone, in other stacks: about −0.25 V from a 1 nm cap, of which an unknown share reached the interface (Van Elshocht et al., Journal of Vacuum Science and Technology B 27, 209, 2009). No measured shift was compared for Nb.", "limits": "There is no silicon channel, gate metal or fixed charge, and the layer was put at the interface by hand. The potentials have no explicit long-range electrostatics. PET-MAD's energies favour large dipoles more than r²SCAN's do, so it probably exaggerates differences between layers. The slab's free faces can set its gap. The melt's height is fixed by an assumed volume for each oxide, which the added thickness mostly repeats.", "note": "This is one small glass. Its step scatters from glass to glass by 0.6 to 1.2 V, depending on the layer, so only the mean of many is a prediction. A state's shares are as our DFT code divides it among the atoms, and another division would give other shares.", "caution": "Some of these results are doubtful; see the notes after them.", "zero_of_the_shifts": "The blank only adds HfO₂ to HfO₂, which should shift nothing, yet its vacuum step lies 0.26 ± 0.05 V from that of the stack with no layer, for an unknown cause. So the zero of these shifts is unsure by about that much, and those from the blank were mostly more negative than the measured ones. This layer's mean shift is negative from the blank and positive from the stack with no layer, so the calculation doesn't show which way it moves a threshold.", "threshold_shift_of_all_cells_V": {"mean": -0.151, "standard_error": 0.07, "cells": 128, "mean_from_the_stack_with_no_layer": 0.113}, "r2SCAN": {"vacuum_step_hafnia_less_silica_eV": -1.523, "slab_gap_eV": 3.329, "highest_filled_state_shares": {"Si": 0.0, "O": 0.96, "Hf": 0.01, "Nb": 0.03, "Dy": 0.01}, "lowest_empty_state_shares": {"Si": 0.0, "O": 0.3, "Hf": 0.05, "Nb": 0.66, "Dy": 0.0}, "threshold_shift_V": 0.119, "largest_force_left_eV_per_angstrom": 0.09, "dopants": {"Dy": {"effective_coordination_number": 5.4, "oxygen_bond_angstrom": 2.263, "share_of_its_oxygens_on_Si": 0.17, "share_of_its_oxygens_on_Hf": 0.25}, "Nb": {"effective_coordination_number": 4.66, "oxygen_bond_angstrom": 1.933, "share_of_its_oxygens_on_Si": 0.04, "share_of_its_oxygens_on_Hf": 0.56}}, "Si_O_Si_bridges": 46, "oxygens_on_one_Si": 4, "O_O_bonds": 0}, "structure_from_the_learned_potentials": {"cell_angstrom": [10.5, 10.5, 29.0], "elements": "Si O Si O O Si Si O Si O O O O Si O Si O O O O Si O Si O O Si Si Si O O O O Si O O Si O O O Si O O O Si O Si O O O O O O O Si Si O O O O O O O Si Si Si O Si O O Si O O O Hf O O O Hf Hf O Hf O O O O O O O O O O Hf O O O Hf O O O Hf O O O O O Hf O O O Hf O Hf O Hf Hf O Hf O O O O O Hf Hf O Hf Hf O O O Hf O Hf Hf O O Hf O O O Hf O Hf Hf O O O O O O Nb Dy O Nb Nb Dy O O O Nb O O O O O O O Nb O Nb", "tags": "00001100011011111111101000011110101011010100110101001100111000000000110012211121221212212221111111212211222122122122121112221111221221122122211111111111111111111111111111", "positions_angstrom": [[4.75, 7.036, 8.374], [2.42, 5.132, 5.628], [0.911, 1.338, 5.893], [9.968, 1.146, 5.124], [8.337, 0.483, 11.661], [7.268, 5.599, 9.052], [4.015, 5.354, 6.006], [6.361, 6.863, 8.584], [9.177, 10.267, 5.557], [10.108, 7.585, 9.383], [7.928, 1.302, 16.403], [8.077, 5.046, 7.727], [2.337, 3.272, 12.713], [4.288, 0.597, 10.703], [6.3, 4.607, 9.892], [0.639, 8.201, 12.289], [2.652, 4.267, 10.2], [10.198, 6.915, 11.87], [4.554, 0.698, 9.11], [1.942, 8.865, 9.309], [1.62, 4.831, 9.09], [4.184, 5.686, 7.615], [2.996, 8.39, 10.456], [8.884, 2.545, 7.839], [4.571, 6.675, 5.218], [6.017, 2.934, 5.981], [1.333, 4.062, 6.222], [7.093, 1.337, 11.081], [0.874, 8.382, 13.874], [9.051, 3.027, 14.58], [3.714, 9.663, 11.097], [9.097, 10.41, 7.197], [1.242, 2.081, 13.184], [2.568, 8.235, 5.237], [3.203, 1.756, 10.958], [8.727, 3.839, 6.866], [0.091, 9.601, 11.639], [7.075, 1.209, 9.448], [7.56, 3.459, 5.776], [9.85, 6.325, 10.387], [10.188, 4.301, 6.229], [7.248, 2.86, 11.544], [1.618, 2.688, 5.387], [0.97, 7.788, 8.59], [1.81, 6.378, 8.625], [9.91, 0.53, 11.248], [4.386, 8.223, 7.314], [0.112, 1.798, 12.04], [6.209, 0.022, 7.233], [9.932, 0.784, 9.643], [0.701, 8.116, 7.055], [10.209, 9.089, 5.037], [0.179, 4.987, 9.896], [3.275, 3.323, 11.347], [6.171, 10.5, 5.603], [0.667, 1.459, 7.493], [8.301, 6.03, 10.219], [6.846, 5.196, 12.619], [4.09, 7.372, 9.824], [5.818, 1.536, 5.142], [7.659, 10.104, 5.027], [1.819, 3.884, 7.744], [4.148, 8.184, 5.691], [5.887, 1.155, 8.343], [1.2, 8.951, 5.751], [4.926, 4.071, 5.589], [9.696, 1.158, 8.083], [5.078, 9.391, 5.102], [1.103, 2.748, 14.676], [6.309, 4.2, 11.497], [1.77, 10.483, 5.763], [5.759, 2.565, 7.552], [6.137, 2.015, 18.111], [4.186, 2.446, 23.548], [0.185, 9.45, 21.96], [6.506, 2.923, 14.46], [1.263, 4.205, 20.285], [5.121, 9.431, 19.848], [6.852, 7.696, 22.446], [1.778, 7.502, 16.434], [4.188, 5.944, 23.547], [3.042, 0.696, 23.97], [9.218, 7.713, 20.141], [5.485, 7.694, 23.918], [10.237, 4.11, 16.712], [0.188, 5.948, 21.96], [5.436, 9.448, 21.962], [3.956, 5.135, 14.32], [0.233, 4.196, 23.915], [7.962, 2.446, 22.157], [7.964, 5.946, 22.155], [1.443, 10.043, 15.042], [6.538, 7.766, 20.339], [9.288, 6.295, 15.45], [9.224, 0.723, 19.981], [5.025, 5.982, 19.84], [1.248, 0.714, 20.318], [9.225, 4.251, 20.001], [8.292, 4.196, 23.968], [10.324, 5.976, 19.899], [5.433, 2.447, 21.961], [3.044, 7.697, 23.969], [4.773, 7.761, 16.02], [1.278, 7.626, 20.275], [0.182, 2.445, 21.957], [9.437, 2.445, 23.545], [3.041, 4.197, 23.973], [6.454, 6.052, 18.414], [5.483, 4.195, 23.917], [9.44, 9.445, 23.548], [6.547, 0.681, 20.266], [9.437, 5.945, 23.545], [0.236, 0.697, 23.917], [10.324, 2.46, 19.842], [1.601, 4.196, 22.444], [2.714, 9.447, 22.158], [2.402, 7.648, 18.526], [5.436, 5.946, 21.96], [10.464, 0.642, 15.834], [3.98, 7.742, 20.053], [8.87, 6.029, 18.28], [8.294, 0.698, 23.972], [4.188, 9.446, 23.547], [6.851, 0.696, 22.447], [4.177, 2.661, 15.649], [10.352, 9.485, 19.85], [7.737, 7.767, 18.727], [6.426, 9.397, 18.268], [2.711, 2.447, 22.159], [2.715, 5.945, 22.158], [5.082, 2.358, 19.811], [5.484, 0.698, 23.919], [1.6, 0.695, 22.443], [2.528, 4.148, 18.666], [3.344, 9.265, 14.62], [7.963, 9.446, 22.164], [1.602, 7.696, 22.444], [3.957, 0.605, 20.001], [8.294, 7.693, 23.972], [0.235, 7.697, 23.916], [6.85, 4.196, 22.444], [8.829, 2.551, 18.29], [7.754, 0.645, 18.498], [2.428, 0.713, 18.549], [4.744, 3.782, 11.747], [2.137, 7.748, 11.694], [1.089, 2.327, 18.299], [4.069, 4.173, 20.12], [1.237, 9.448, 18.434], [2.67, 0.267, 16.499], [6.092, 2.16, 16.003], [3.002, 7.083, 14.621], [1.353, 5.525, 14.607], [7.782, 4.422, 18.5], [9.646, 2.328, 16.112], [7.734, 4.776, 14.523], [3.787, 9.322, 18.134], [2.358, 4.426, 16.642], [8.923, 9.401, 18.276], [2.872, 3.822, 14.985], [5.649, 0.77, 11.562], [3.564, 5.929, 18.412], [1.85, 0.629, 13.483], [3.585, 2.452, 18.386], [0.998, 5.977, 18.276], [7.198, 4.019, 16.719], [6.616, 4.056, 20.043], [0.393, 5.826, 16.172], [5.624, 0.299, 15.708], [4.362, 9.514, 16.219]]}, "structure_after_r2SCAN": {"cell_angstrom": [10.5, 10.5, 29.0], "elements": "Si O Si O O Si Si O Si O O O O Si O Si O O O O Si O Si O O Si Si Si O O O O Si O O Si O O O Si O O O Si O Si O O O O O O O Si Si O O O O O O O Si Si Si O Si O O Si O O O Hf O O O Hf Hf O Hf O O O O O O O O O O Hf O O O Hf O O O Hf O O O O O Hf O O O Hf O Hf O Hf Hf O Hf O O O O O Hf Hf O Hf Hf O O O Hf O Hf Hf O O Hf O O O Hf O Hf Hf O O O O O O Nb Dy O Nb Nb Dy O O O Nb O O O O O O O Nb O Nb", "tags": "00001100011011111111101000011110101011010100110101001100111000000000110012211121221212212221111111212211222122122122121112221111221221122122211111111111111111111111111111", "positions_angstrom": [[4.75, 7.036, 8.374], [2.42, 5.132, 5.628], [0.911, 1.338, 5.893], [9.968, 1.146, 5.124], [8.248, 0.398, 11.636], [7.241, 5.575, 9.048], [4.015, 5.354, 6.006], [6.361, 6.863, 8.584], [9.177, 10.267, 5.557], [10.094, 7.54, 9.351], [7.345, 0.995, 16.42], [8.077, 5.046, 7.727], [2.201, 3.26, 12.605], [4.234, 0.6, 10.668], [6.268, 4.593, 9.9], [0.544, 8.139, 12.214], [2.656, 4.314, 10.179], [10.174, 6.821, 11.82], [4.541, 0.688, 9.084], [1.921, 8.878, 9.302], [1.614, 4.837, 9.069], [4.184, 5.686, 7.615], [2.965, 8.39, 10.454], [8.884, 2.545, 7.839], [4.571, 6.675, 5.218], [6.017, 2.934, 5.981], [1.333, 4.062, 6.222], [7.035, 1.304, 11.078], [0.663, 8.327, 13.81], [8.592, 2.453, 14.49], [3.654, 9.676, 11.085], [9.097, 10.41, 7.197], [1.156, 1.999, 12.958], [2.568, 8.235, 5.237], [3.162, 1.78, 10.884], [8.727, 3.839, 6.866], [-0.016, 9.523, 11.571], [7.058, 1.208, 9.449], [7.56, 3.459, 5.776], [9.822, 6.269, 10.334], [10.188, 4.301, 6.229], [7.214, 2.822, 11.533], [1.618, 2.688, 5.387], [0.97, 7.788, 8.59], [1.814, 6.385, 8.624], [9.798, 0.436, 11.177], [4.386, 8.223, 7.314], [0.003, 1.741, 11.867], [6.209, 0.022, 7.233], [9.87, 0.686, 9.595], [0.701, 8.116, 7.055], [10.209, 9.089, 5.037], [0.151, 4.942, 9.827], [3.235, 3.334, 11.31], [6.171, 10.5, 5.603], [0.667, 1.459, 7.493], [8.271, 5.993, 10.214], [6.798, 5.082, 12.68], [4.073, 7.384, 9.819], [5.818, 1.536, 5.142], [7.659, 10.104, 5.027], [1.819, 3.884, 7.744], [4.148, 8.184, 5.691], [5.887, 1.155, 8.343], [1.2, 8.951, 5.751], [4.926, 4.071, 5.589], [9.696, 1.158, 8.083], [5.078, 9.391, 5.102], [0.821, 2.523, 14.45], [6.27, 4.158, 11.502], [1.77, 10.483, 5.763], [5.759, 2.565, 7.552], [5.403, 1.919, 18.106], [3.249, 2.135, 23.482], [-0.751, 9.139, 21.894], [6.036, 2.65, 14.338], [0.36, 3.864, 20.19], [4.229, 9.14, 19.808], [5.915, 7.385, 22.379], [1.194, 7.146, 16.443], [3.252, 5.634, 23.481], [2.106, 0.386, 23.904], [8.31, 7.395, 20.044], [4.548, 7.384, 23.852], [9.467, 3.854, 16.389], [-0.749, 5.637, 21.894], [4.5, 9.138, 21.895], [3.516, 5.051, 14.387], [-0.704, 3.885, 23.848], [7.025, 2.135, 22.09], [7.028, 5.636, 22.088], [1.2, 10.1, 14.79], [5.649, 7.477, 20.236], [8.822, 6.17, 15.369], [8.335, 0.416, 19.907], [4.156, 5.684, 19.796], [0.346, 0.438, 20.236], [8.318, 3.972, 20.01], [7.356, 3.886, 23.902], [9.434, 5.674, 19.811], [4.497, 2.137, 21.895], [2.107, 7.386, 23.903], [4.204, 7.536, 16.169], [0.356, 7.327, 20.209], [-0.754, 2.134, 21.891], [8.501, 2.134, 23.478], [2.105, 3.886, 23.906], [5.574, 5.685, 18.371], [4.547, 3.884, 23.851], [8.504, 9.135, 23.482], [5.644, 0.37, 20.194], [8.5, 5.634, 23.479], [-0.701, 0.387, 23.851], [9.468, 2.152, 19.772], [0.664, 3.886, 22.378], [1.777, 9.136, 22.092], [1.57, 7.374, 18.502], [4.5, 5.635, 21.894], [10.041, 0.358, 15.683], [3.09, 7.441, 20.049], [7.981, 5.673, 18.228], [7.358, 0.388, 23.906], [3.251, 9.136, 23.48], [5.914, 0.386, 22.38], [3.655, 2.562, 15.638], [9.461, 9.169, 19.761], [6.854, 7.42, 18.629], [5.482, 9.162, 18.141], [1.774, 2.136, 22.093], [1.778, 5.635, 22.092], [4.202, 2.073, 19.746], [4.547, 0.387, 23.853], [0.664, 0.385, 22.376], [1.691, 3.893, 18.611], [2.989, 9.108, 14.691], [7.026, 9.136, 22.098], [0.666, 7.386, 22.377], [3.068, 0.318, 19.942], [7.357, 7.383, 23.905], [-0.702, 7.387, 23.85], [5.913, 3.886, 22.377], [7.995, 2.321, 18.313], [6.901, 0.372, 18.444], [1.573, 0.407, 18.466], [4.694, 3.769, 11.745], [2.068, 7.744, 11.667], [0.124, 1.943, 18.108], [3.181, 3.882, 20.075], [0.359, 9.151, 18.353], [2.168, 0.098, 16.485], [5.501, 2.038, 15.899], [2.522, 6.959, 14.68], [0.891, 5.323, 14.506], [6.902, 4.05, 18.526], [9.064, 1.89, 16.111], [7.529, 4.397, 14.586], [2.907, 9.022, 18.159], [1.628, 4.143, 16.591], [8.003, 9.089, 18.225], [2.366, 3.747, 14.929], [5.581, 0.771, 11.543], [2.718, 5.647, 18.387], [1.842, 0.57, 13.219], [2.688, 2.165, 18.358], [0.156, 5.653, 18.206], [6.532, 3.754, 16.614], [5.718, 3.768, 20.078], [-0.14, 5.552, 16.076], [5.044, 0.149, 15.814], [3.872, 9.302, 16.401]]}, "notes_on_the_results": {"known_limit": "Where our DFT code holds a lanthanide's 4f shell in the core, it uses pslibrary's PAW files with an added f projector. That projector was set by agreement with VASP, so a repeat in VASP isn't wholly independent. "}, "run_times": ["melt and quench of 2 cells with the learned potential PET-MAD, 64 runs (170 atoms): 2,602 to 6,623 s each on 4 vCPUs (AMD EPYC, Intel Xeon).", "r²SCAN relaxation in our DFT code, 128 runs (170 atoms): 112 to 731 s each on 16 vCPUs (AMD EPYC, Intel Xeon).", "HSE06 single point in our DFT code, 4 runs (170 atoms): 587 to 910 s each on 16 vCPUs (AMD EPYC, Intel Xeon)."]}